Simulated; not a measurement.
{"formula": "Bi2MoO6", "space_group": "P2_1/c", "property": "the electronic and static permittivities, Born charges and optical vibrations at Γ", "method": {"name": "the dielectric response, starting from the crystal as relaxed in r²SCAN0", "program": "our DFT code", "in_general": "Perturbation theory gives the electronic permittivity and, except in most magnets, the Born charges. Where it can't take the ground state's functional, another stands in. Harmonic vibrations give the ions' part. Against measurements, r²SCAN's electronic permittivity was typically 5% off (HSE06's 2%), at worst 31% high or 66% low, and the top frequency 3%. Across 120 crystals, r²SCAN's static permittivity was typically 4% off below 20, and 21% above. Our DFT code gives the electrons' response and force constants. A repeat uses VASP. Our own scripts take slopes where runs give only forces or Berry phases, impose symmetry and sum rules, find the modes, and apply Gonze and Lee's formulas."}, "structure": {"cell": {"a": 17.235, "b": 22.479, "c": 5.599, "beta": 90.67}, "sites": [["Bi", "4e", 0.0706, 0.193, 0.0224], ["Bi", "4e", 0.091, 0.6909, 0.0794], ["Bi", "4e", 0.0908, 0.5707, 0.4969], ["Bi", "4e", 0.2407, 0.5705, 1.0018], ["Bi", "4e", 0.2414, 0.1965, 0.4957], ["Bi", "4e", 0.2434, 0.6887, 0.5783], ["Bi", "4e", 0.4057, 0.6947, 0.9876], ["Bi", "4e", 0.4094, 0.0653, 0.4882], ["Mo", "4e", 0.0846, 0.0692, 0.5062], ["Mo", "4e", 0.2673, 0.0601, 0.0023], ["Mo", "4e", 0.4166, 0.1835, 0.0052], ["Mo", "4e", 0.4168, 0.5564, 0.5028], ["O", "4e", 0.016, 0.0928, 0.7138], ["O", "4e", 0.0162, 0.2464, 0.2876], ["O", "4e", 0.0343, 0.0452, 0.2568], ["O", "4e", 0.0453, 0.6566, 0.4166], ["O", "4e", 0.1383, 0.009, 0.6138], ["O", "4e", 0.1375, 0.1346, 0.4208], ["O", "4e", 0.1669, 0.6147, 0.7442], ["O", "4e", 0.1675, 0.7501, 0.2602], ["O", "4e", 0.1696, 0.615, 0.2432], ["O", "4e", 0.1813, 0.2486, 0.7468], ["O", "4e", 0.2062, 0.0065, 0.1138], ["O", "4e", 0.2092, 0.1138, 0.8781], ["O", "4e", 0.2966, 0.6531, 0.913], ["O", "4e", 0.3125, 0.0981, 0.2576], ["O", "4e", 0.3203, 0.0274, 0.7594], ["O", "4e", 0.3409, 0.228, 0.1118], ["O", "4e", 0.35, 0.7485, 0.2385], ["O", "4e", 0.3484, 0.6028, 0.3687], ["O", "4e", 0.3677, 0.5077, 0.7063], ["O", "4e", 0.3745, 0.1394, 0.7749], ["O", "4e", 0.4566, 0.1435, 0.2488], ["O", "4e", 0.4721, 0.5233, 0.2735], ["O", "4e", 0.4737, 0.6012, 0.685], ["O", "4e", 0.4892, 0.2274, 0.8861]], "relaxed_in": "r²SCAN0", "starting_structure": "a measured one from the Crystallography Open Database"}, "values": {"electronic_permittivity": null, "static_permittivity": null, "refractive_index": null, "birefringence": null, "lowest_optical_vibration_at_Γ_in_cm⁻¹": null, "highest_vibration_at_Γ_without_the_longitudinal_shift_in_cm⁻¹": null, "highest_vibration_at_Γ_with_the_longitudinal_shift_in_cm⁻¹": null}, "notes_on_the_results": {"notes": ["Permittivity: no result. This cell's response would need more memory than we allow."]}, "run_times": {"this_calculation": ["Our DFT code, r²SCAN0 DFPT Γ-point phonons with their ground state, out of memory (144 atoms, 3 k-points): 47 min on 32 vCPUs (AMD EPYC)."]}}